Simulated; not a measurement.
{"formula": "YSc2Zn2", "space_group": "Cmcm", "property": "orbital make-up of the electronic states", "method": {"name": "r²SCAN, with Löwdin's projections of the states", "program": "our DFT code", "known_error": "In our tests on 61 crystals, our DFT code and VASP agreed within 0.05 eV on a centre and 1 point on a share nine times in ten, but another choice of orbitals often changes a share by 10 to 60% of itself, and typically moves a centre by 0.1 eV, or by 0.3 for an early metal's d and 0.7 for a metal's p."}, "notes": ["Our DFT code projects the states on free atoms' orbitals, made orthogonal by Löwdin's method, and our own script averages over energy, so counts and shares are approximate.", "A shell's centre is the mean energy of the middle 80% of its filled states, over all its element's atoms, and its marks are the means around their 10% and 90% points. Its count includes its share of the bonds, so a formally empty shell has one too.", "In our tests against measurement (in arXiv:1505.05245 and arXiv:2007.11150), r²SCAN put the d states of Zn and Cd 1.6 to 3.2 eV too high.", "Energies are from the Fermi level, and states are counted down to −17 eV. A shell may have gaps between its marks, so its centre is a mean and needn't be a level. Weight in a distant band can pull a mark far out, and the centre too.", "Densities of states are of both spins, and are converged to about 5%, except beside narrow peaks and in dips. Those at the Fermi level are averaged over about 0.1 eV, so beside a steep edge they take in its tail.", "The rest of the states lies in shells that aren't named, such as most elements' outer s, or in no orbital, as between the atoms. Most metals' empty p shells aren't projected on, so their neighbours' counts and shares take in part of that weight.", "The d shells of Y and Sc are wide enough to take in part of the neighbours' states, so their weight in the filled states and at the Fermi level can be too high."], "values": {"filled_shells": {"Y 4d": {"electrons_per_atom": 2.6, "centre_eV": -1.59, "lower_mark_eV": -4.5, "upper_mark_eV": -0.2}, "Sc 3d": {"electrons_per_atom": 2.0, "centre_eV": -1.15, "lower_mark_eV": -3.7, "upper_mark_eV": -0.2}, "Zn 3d": {"electrons_per_atom": 9.9, "centre_eV": -7.21, "lower_mark_eV": -7.3, "upper_mark_eV": -7.1}}, "states_at_the_fermi_level_per_eV_per_atom": 0.96, "mean_states_per_eV_per_atom_in_ranges_from_the_fermi_level": {"−1.5 to 0 eV": 0.81, "−0.3 to 0 eV": 0.87, "0 to 0.3 eV": 0.99, "0 to 1.5 eV": 0.91}, "shares_at_the_fermi_level_percent": {"Sc 3d": 54, "Y 4d": 25, "Zn 3d": 1, "the rest": 20}, "states_at_the_fermi_level_per_eV_per_atom_of_its_element": {"Y 4d": 1.2, "Sc 3d": 1.29, "Zn 3d": 0.021}}, "structure": {"cell": {"a": 3.439, "b": 25.271, "c": 4.92}, "sites": [["Y", "4c", 0, 0.1438, 0.25], ["Sc", "4c", 0, 0.7671, 0.25], ["Sc", "4c", 0, 0.9533, 0.25], ["Zn", "4c", 0, 0.3595, 0.25], ["Zn", "4c", 0, 0.544, 0.25]], "relaxed_in": "r²SCAN", "starting_structure": "a calculated one from the Alexandria database"}, "ground_state": {"method": "r²SCAN", "program": "our DFT code", "energy_above_hull_meV_per_atom": 43, "magnetic_order": "none"}, "notes_on_the_results": {"notes": ["Within 1.5 eV of the Fermi level the density of states, per eV and atom and averaged over about 0.1 eV, is highest (1.66) at the upper end of that range. Within 1.5 eV of the Fermi level it is lowest (0.41) at +0.70 eV."]}, "run_times": {"this_property": ["Our DFT code, r²SCAN single point with density of states (10 atoms, 700 k-points, 5,054-point k-mesh for the density of states): 65 s on 16 vCPUs (AMD EPYC)."]}}